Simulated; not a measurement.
{"formula": "Ca2CuTeO6", "space_group": "P2_1/c", "property": "refractive index and optical absorption", "method": {"name": "r²SCAN by independent particles, moved to HSE06's gap, without excitons, local fields, phonons or spin–orbit coupling", "program": "dft", "known_error": "We have no test on magnets, and in our tests on 54 other crystals with direct gaps over 1.2 eV, it missed the refractive index measured below the gap by 3% on average."}, "notes": ["The onsets share the error of HSE06's gap. In our tests on nine magnetic oxides of copper, HSE06's gap was always wider than the measured one, by 1.4 eV on average.", "The remaining notes are on the crystal's structure and ground state.", "r²SCAN can choose the wrong magnetic order, or give one to a crystal that really has none."], "caution": "Some of these results are doubtful; see the notes after them.", "structure": {"cell": {"a": 5.521, "b": 5.72, "c": 9.259, "beta": 126.5}, "sites": [["Ca", "4e", 0.2589, 0.0582, 0.7498], ["Cu", "2a", 0, 0, 0], ["Te", "2d", 0.5, 0, 0.5], ["O", "4e", 0.1538, 0.0345, 0.2488], ["O", "4e", 0.2597, 0.6818, 0.0456], ["O", "4e", 0.3705, 0.2181, 0.0495]], "relaxed_in": "r²SCAN", "starting_structure": "a calculated one from the Alexandria database"}, "values": {"refractive_index_at_long_wavelengths": 1.94, "electronic_permittivity": 3.77, "refractive_index_at_589_nm": 1.99, "refractive_index_at_589_nm_by_polarisation": {"at 25° from a": 1.97, "along b": 1.98, "at 11° from c": 2.02}, "birefringence_at_long_wavelengths": 0.045, "birefringence_at_589_nm": 0.055, "abbe_number": 25, "onset_of_direct_absorption_at_1_per_μm_eV": 3.29, "onset_above_band_gap_eV": 0.14, "onset_of_direct_absorption_at_10_per_μm_eV": 4.61, "direct_absorption_at_589_nm_per_μm": 0, "efficiency_of_an_ideal_solar_cell_0.5_μm_thick_by_direct_absorption_percent": 2.3}, "ground_state": {"method": "r²SCAN", "program": "dft", "energy_above_hull_meV_per_atom": 31, "magnetic_order": "antiferromagnetic"}, "notes_on_the_results": {"notes": ["Every transition is moved up by 2.34 eV, which makes the least direct gap 3.15 eV, as in HSE06. That is also its band gap.", "The transition across r²SCAN's least direct gap is forbidden or nearly so: its Kane energy 2|p|²/m is under 0.01 eV. No transition at that point up to 3.0 eV higher has a mean Kane energy of 1 eV.", "Some polarisation reaches 1 per μm at 3.18 eV, and at 3.33 eV all of them do, a spread of 0.15 eV. The first polarisation lies perpendicular to the ab plane and the last nearly perpendicular to the bc plane, 61° apart.", "Up to 10 eV, the mean ε₂, smoothed by 0.1 eV, has peaks of 0.43 at 3.6 eV, 2.3 at 5.1 eV and 2.7 at 7.0 eV.", "Sunlight (AM1.5G) offers 1.2 mA/cm² above the band gap of 3.15 eV, of which a film 500 nm thick on a mirror, with no reflection at its front, absorbs 0.9. With only the radiative loss of a perfect absorber with that gap, a film's efficiency would be 2.3%. That is as uncertain as the absorption near the edge.", "The shift exceeds the gap that it corrects, so the strength of the absorption near the edge is uncertain. Where that absorption is strong, the index is uncertain too, even at long wavelengths. In a magnet one shift for all transitions is crude, and those within an ion's own shell, which colour many such crystals, are missing. If p, d or f levels of Te form a band edge, spin–orbit coupling mixes them, which can brighten a weak or forbidden transition, though not one that parity forbids, and can shrink the spread between polarisations.", "The remaining notes are on the crystal's structure and ground state.", "Without a U, the gap in r²SCAN of a compound with moments on an open d shell can be several times too narrow."]}, "run_times": {"this_property": ["HSE06 single point with band energies (40 atoms, 16 k-points, bands at 2 k-points, spin-polarised): 86 s on 32 vCPUs (AMD EPYC).", "r²SCAN single point with independent-particle optics (40 atoms, 96 k-points, 329 bands, k·p interpolation between the k-points, spin-polarised): 4.6 min on 16 vCPUs (AMD EPYC).", "r²SCAN single point with independent-particle optics (40 atoms, 96 k-points, 1 k-point for the optics, 90 empty bands, spin-polarised): 2.0 min on 16 vCPUs (AMD EPYC).", "Together these used 2.5 vCPU-hours."]}}